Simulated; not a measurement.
{"formula": "Co7Ni2Ir", "space_group": "C2/m", "property": "electric field gradients and quadrupole couplings", "method": {"name": "r²SCAN", "program": "our DFT code", "known_error": "These runs use our DFT code's usual PAW data, as the ground state did."}, "notes": ["The gradients are for atoms at rest. Vzz is the tensor's principal value of largest size. A coupling is the size of eQVzz/h, for the isotope's tabulated quadrupole moment Q (Stone, IAEA, INDC(NDS)-0833, 2021). A site's number counts its element's sites in the structure's order.", "Spin–orbit coupling is left out, which can move the gradients at and beside Ir. In our tests it moved some heavy elements' by next to nothing, and Bi's in Bi₂Se₃ by over half.", "The gradients are those of the magnetic state, whose order, uneven filling of the orbitals or slight distortion can give a site a gradient or an asymmetry that the structure's symmetry forbids. Where it makes a site's atoms differ, the largest is given. An NQR line leaves out the hyperfine field of that order, which would split it.", "The remaining notes are on the crystal's structure and ground state.", "r²SCAN puts the magnetic metals Cr, Fe and Co too low in energy beside many of their compounds, so one that has been made can seem unstable, most of all where that element is among its competing phases.", "r²SCAN can give a metal moments that are too large, or that the real one lacks, and can choose the wrong order."], "values": {"sites": {"Co1": {"Vzz_1e21_V_per_m2": -3.12, "asymmetry": 0.65, "isotope": "59Co", "quadrupole_coupling_size_MHz": 31.7, "highest_NQR_line_MHz": 6.48}, "Co2": {"Vzz_1e21_V_per_m2": -1.65, "asymmetry": 0.56, "isotope": "59Co", "quadrupole_coupling_size_MHz": 16.7, "highest_NQR_line_MHz": 3.47}, "Co3": {"Vzz_1e21_V_per_m2": -1.4, "asymmetry": 0.61, "isotope": "59Co", "quadrupole_coupling_size_MHz": 14.2, "highest_NQR_line_MHz": 2.92}, "Co4": {"Vzz_1e21_V_per_m2": -1.87, "asymmetry": 0.66, "isotope": "59Co", "quadrupole_coupling_size_MHz": 19.0, "highest_NQR_line_MHz": 3.89}, "Ni": {"Vzz_1e21_V_per_m2": -1.18, "asymmetry": 0.03, "isotope": "61Ni", "quadrupole_coupling_size_MHz": 4.61, "highest_NQR_line_MHz": 2.31}, "Ir": {"Vzz_1e21_V_per_m2": -9.23, "asymmetry": 0.41, "Vzz_axis": "along b (towards a neighbouring Ir)", "isotope": "191Ir", "quadrupole_coupling_size_MHz": 182, "highest_NQR_line_MHz": 93.7}}}, "structure": {"cell": {"a": 13.172, "b": 2.559, "c": 6.884, "beta": 105.13}, "sites": [["Co", "2a", 0, 0, 0], ["Co", "4i", 0.2017, 0, 0.6002], ["Co", "4i", 0.3964, 0, 0.7084], ["Co", "4i", 0.398, 0, 0.189], ["Ni", "4i", 0.2024, 0, 0.1012], ["Ir", "2c", 0, 0, 0.5]], "relaxed_in": "r²SCAN", "starting_structure": "a calculated one from the Alexandria database"}, "ground_state": {"method": "r²SCAN", "program": "our DFT code", "energy_above_hull_meV_per_atom": 58, "magnetic_order": "ferromagnetic"}, "notes_on_the_results": {"notes": ["By Löwdin's projections in our DFT code, Ir's d orbitals hold 8.10 electrons, and dxy + dx²−y² − (dxz + dyz)/2 − dz² is +0.10, with z along the axis of Vzz. These counts move charge from anions to cations, so they compare only between sites with like neighbours, and to about 0.03 electron. A positive imbalance makes Vzz more positive, but uneven p orbitals, which aren't counted, often outweigh it.", "The gradient at Ir is less sure than the known error says.", "The gradient at Ni is less sure than the known error says. In our repeats of gradients over 0.3 × 10²¹ V/m² that passed our other checks, our DFT code's and VASP's sizes differed by over a quarter at 17 of 48 sites of Ni, against 4% of the sites of most other elements.", "At Co1, Co2, Co3, Co4 and Ni, a coarser mesh of k-points may change the gradient by up to a quarter, or by 0.04 × 10²¹ V/m² where it is small."]}, "run_times": {"this_property": ["Our DFT code, r²SCAN single point with electric field gradients (10 atoms, 3,840 k-points, spin-polarised): 6.0 min on 16 vCPUs (Intel Xeon).", "Our DFT code, r²SCAN single point with electric field gradients on a coarser k-mesh as a check (10 atoms, 1,875 k-points, spin-polarised): 2.7 min on 16 vCPUs (Intel Xeon).", "Our DFT code, r²SCAN single point (10 atoms, 784 k-points, spin-polarised): 89 s on 16 vCPUs (AMD EPYC).", "Together these used 2.7 vCPU-hours."]}}